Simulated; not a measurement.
{"series": "ZrO2 with 1 Mg on cation sites and 1 anion vacancy, in a cell of 32 formula units, as a (111) film", "what_changes": "the strain", "about": "These values are gathered from the members' own records, and the series may have further members that aren't given here. A pair of members is compared in the methods that have both. The methods disagree on it if two put it in opposite orders, each by more than any stated margin, and it's otherwise too close to tell if one is within that margin. Signs are counted likewise. A percentage is null where the mean size is within the margin. Agreement between methods doesn't show that they're right.", "quantities": [{"quantity": "the monoclinic (P2₁/c) phase's energy over that of the polar phase in the film's named orientation, in meV per formula unit"}, {"quantity": "the tetragonal (P4₂/nmc) phase's energy over that of the polar phase in the film's named orientation, in meV per formula unit"}, {"quantity": "the best-oriented polar phase's energy over that of the polar phase in the film's named orientation, in meV per formula unit"}, {"quantity": "the polar phase's gap, in eV", "methods_and_checks": ["DFT, from structures that the learned potential PET-MAD proposed. Each semilocal functional has its own relaxations, and any other method is a single point on those of r²SCAN+rVV10. A film is a bulk cell, strained from its own composition's stress-free polar phase. The gap counts a defect's level. The nearest checks against measurements follow. The HSE06 gap, against a film of Hf0.5Zr0.5O2: 6% too high on 1 value (mark 10%). This met our marks."], "agreement": {"margin": 0.03, "all methods": {"on_each_pair's_order": {"agree": 6, "disagree": 0, "too_close_to_tell": 15}}}}, {"quantity": "the barrier to uniform reversal by the tetragonal structure, in meV per formula unit"}, {"quantity": "the barrier to uniform reversal across the cation planes, in meV per formula unit"}, {"quantity": "the barrier on the lowest free path found, in meV per formula unit"}, {"quantity": "the polarisation that reverses by the tetragonal structure, in μC/cm²", "methods_and_checks": ["DFT, from structures that the learned potential PET-MAD proposed. Each semilocal functional has its own relaxations, and any other method is a single point on those of r²SCAN+rVV10. A film is a bulk cell, strained from its own composition's stress-free polar phase. The nearest checks against measurements follow, for r²SCAN+rVV10. The polarisation by the tetragonal route, against spontaneous ones inferred from Y-doped HfO2 films: 12% off on 3 values (mark 20%). This met our marks. That polarisation, against √3 times the remanent one of (111) HfO2 films with Ce, Y or Zr: 2.1 times as large on 5 values (mark 20%); the changes are 46% off; 2 of 2 go the right way. This missed our marks. A remanent value counts only the part of a film that is polar and switches."], "agreement": {"margin": 0.3, "all methods": {"on_each_pair's_order": {"agree": 10, "disagree": 0}}}}, {"quantity": "the polarisation that reverses across the cation planes, in μC/cm²", "methods_and_checks": ["DFT, from structures that the learned potential PET-MAD proposed. Each semilocal functional has its own relaxations, and any other method is a single point on those of r²SCAN+rVV10. A film is a bulk cell, strained from its own composition's stress-free polar phase. The nearest checks against measurements follow, for r²SCAN+rVV10. The polarisation by the tetragonal route, against spontaneous ones inferred from Y-doped HfO2 films: 12% off on 3 values (mark 20%). This met our marks. That polarisation, against √3 times the remanent one of (111) HfO2 films with Ce, Y or Zr: 2.1 times as large on 5 values (mark 20%); the changes are 46% off; 2 of 2 go the right way. This missed our marks. A remanent value counts only the part of a film that is polar and switches."]}]}